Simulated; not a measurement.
{"formula": "La2ZnTi3O10", "space_group": "I-4m2", "property": "relaxed structure and formation energy", "method": {"name": "r²SCAN", "program": "dft", "known_error": "On oxides and halides in our tests, it missed measured formation enthalpies by 0.07 eV per atom and volumes by 1% on average. Its competing phases and elements may have used one too. Put on one zero, their energies agreed within 0.13 meV per atom in nine of ten, but about one magnetic run in fifty ended in another state."}, "notes": ["A learned potential took the relaxation's first steps, and DFT finished it. No distortion of lower symmetry was looked for, except any that an order of spins or orbitals brings, so the crystal may be unstable against one.", "The hull is built from a list of measured and predicted phases of these elements, in the same method. Most of those were relaxed by a learned potential and then loosely by DFT, which in a few left the potential's cell as it was.", "In our tests the cohesive energies of 22 transition metals missed by 0.4 eV per atom on average, and a compound carries its elements' errors in proportion.", "A label such as Ti1 counts that element's sites, in the structure's order.", "Our list of phases has no other structure of this formula, so none was compared.", "The relaxed crystal is itself among the listed phases, one from the Materials Project.", "The gap in r²SCAN is typically 20 to 30% too narrow, by our tests."], "values": {"formation_energy_eV_per_atom": -3.289, "energy_above_hull_meV_per_atom": 45, "cohesive_energy_eV_per_atom": 6.53, "band_gap_eV": 2.59, "gap_is_direct": false, "least_direct_gap_eV": 2.73, "density_g_per_cm3": 5.46, "volume_Å3_per_atom": 12.29, "magnetic_order": "none", "dimensions_of_bonding": 3, "is_polar": false, "nearest_neighbours_Å": {"Ti–O": 1.78, "Zn–O": 2.04, "La–O": 2.5}, "neighbours": {"La": "12 O at 2.50 to 2.90 Å [LaO₁₂ cuboctahedron]", "Zn": "4 O at 2.04 Å [ZnO₄, with angles of 97 and 139°]", "Ti1": "6 O (4 at 1.91 and 2 at 1.94 Å) [TiO₆ octahedron]", "Ti2": "6 O (5 at 1.78 to 1.97 and 1 at 2.30 Å) [TiO₆ octahedron, uneven bonds, angles 76 to 104°]", "O1": "2 Ti at 1.94 and 2.30 Å (180° apart) and 4 La at 2.71 Å", "O2": "1 Ti at 1.78 Å and 2 Zn at 2.04 Å", "O3": "2 Ti at 1.91 Å (179° apart) and 4 La (2 at 2.87 and 2 at 2.90 Å)", "O4 and O5": "2 Ti at 1.95 to 1.97 Å (153 to 158° apart) and 2 La at 2.50 to 2.56 Å"}, "shortest_distances_of_other_pairs_Å": {"Zn–Ti": 3.14, "La–Ti": 3.41, "La–La": 3.82, "Zn–Zn": 3.82, "Ti–Ti": 3.82}, "lowest_mixture_of_other_formulas": [{"formula": "La2Ti2O7", "space_group": "P2_1", "share_of_atoms": 0.688, "formation_energy_eV_per_atom": -3.639, "structure_is_from": "the Materials Project"}, {"formula": "Zn2Ti3O8", "space_group": "P4_332", "share_of_atoms": 0.271, "formation_energy_eV_per_atom": -2.822, "structure_is_from": "the Materials Project"}, {"formula": "ZnO", "space_group": "P6_3mc", "share_of_atoms": 0.042, "formation_energy_eV_per_atom": -1.636, "structure_is_from": "the Materials Project"}], "energy_above_that_mixture_meV_per_atom": 45}, "structure": {"cell": {"a": 3.822, "c": 26.933}, "sites": [["La", "4e", 0, 0, 0.4196], ["Zn", "2c", 0, 0.5, 0.25], ["Ti", "2a", 0, 0, 0], ["Ti", "4e", 0, 0, 0.1574], ["O", "4e", 0, 0, 0.0719], ["O", "4e", 0, 0, 0.2236], ["O", "4f", 0, 0.5, 0.0008], ["O", "4f", 0, 0.5, 0.1435], ["O", "4f", 0, 0.5, 0.6401]], "relaxed_in": "r²SCAN", "before_relaxation": {"source": "a calculated one from the Materials Project", "space_group": "I-4m2", "cell": {"a": 3.842, "c": 27.519}, "sites": [["La", "4e", 0, 0, 0.4204], ["Zn", "2c", 0, 0.5, 0.25], ["Ti", "2a", 0, 0, 0], ["Ti", "4e", 0, 0, 0.1556], ["O", "4e", 0, 0, 0.0711], ["O", "4e", 0, 0, 0.2211], ["O", "4f", 0, 0.5, 0.0001], ["O", "4f", 0, 0.5, 0.1406], ["O", "4f", 0, 0.5, 0.6388]]}}, "notes_on_the_results": {"notes": ["Through its 12 O, La shares faces with 5 La and 8 Ti, and corners with 8 La. Through its 4 O, Zn shares corners with 4 Zn (Zn–O–Zn 139°) and 4 Ti. Through its 6 O, Ti1 shares faces with 8 La, and corners with 6 Ti (Ti–O–Ti 179 to 180°). Through its 6 O, Ti2 shares faces with 4 La, and corners with 2 Zn and 5 Ti (Ti–O–Ti 153 to 180°).", "The formation energy is relative to double hcp La, hcp Zn, ω-Ti (lower in r²SCAN than its usual form) and O₂ molecules.", "No moments survive from a start with parallel spins.", "The band gap is indirect, from the zone-boundary point k = (0.5, 0.5, 0.5) to Γ. The least direct gap lies at Γ. Here k is in the reciprocal axes of the conventional cell."]}, "run_times": {"relaxation_and_ground_state": ["The learned potential PET-MAD, first guess at the structure, which DFT may not use (16 atoms): 22 s on 4 vCPUs (AMD EPYC).", "r²SCAN single point (16 atoms, 49 k-points, spin-polarised): 11 s on 4 vCPUs (AMD EPYC 9R45).", "r²SCAN single point (16 atoms, 200 k-points): 9 s on 16 vCPUs (AMD EPYC).", "r²SCAN relaxation (16 atoms, 49 k-points, 6 steps): 9 s on 16 vCPUs (AMD EPYC).", "r²SCAN single point with band energies (16 atoms, 49 k-points, bands at 44 k-points): 3 s on one H100 GPU.", "r²SCAN single point with band energies (16 atoms, 49 k-points, bands at 11 k-points): 8 s on 4 vCPUs (AMD EPYC 9R45).", "Together these used 7.5 vCPU-minutes and 3 s of an H100."]}}